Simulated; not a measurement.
{"formula": "Sr3Zn3Ga8", "space_group": "Immm", "property": "electric field gradients and quadrupole couplings", "method": {"name": "r²SCAN", "program": "dft", "known_error": "In our tests on 74 crystals, 83 quadrupole couplings of various elements lay typically 10% from the measured ones, and within 25% four times in five, though small ones can be far off."}, "notes": ["The gradients are for atoms at rest. Vzz is the tensor's principal value of largest size. A coupling is the size of eQVzz/h, for the isotope's tabulated quadrupole moment Q (Stone, IAEA, INDC(NDS)-0833, 2021). A site's number counts its element's sites in the structure's order."], "caution": "Some of these results are doubtful; see the notes after them.", "structure": {"cell": {"a": 4.439, "b": 9.781, "c": 13.189}, "sites": [["Sr", "2a", 0, 0, 0], ["Sr", "4i", 0, 0, 0.3043], ["Zn", "2d", 0.5, 0, 0.5], ["Zn", "4h", 0, 0.197, 0.5], ["Ga", "8l", 0, 0.2789, 0.1443], ["Ga", "8l", 0, 0.364, 0.3422]], "relaxed_in": "r²SCAN", "starting_structure": "a calculated one from the Alexandria database"}, "values": {"sites": {"Sr1": {"Vzz_1e21_V_per_m2": 1.44, "asymmetry": 0.91, "isotope": "87Sr", "quadrupole_coupling_size_MHz": 10.6, "highest_NQR_line_MHz": 1.65}, "Sr2": {"Vzz_1e21_V_per_m2": -2.2, "asymmetry": 0.67, "isotope": "87Sr", "quadrupole_coupling_size_MHz": 16.2, "highest_NQR_line_MHz": 2.61}, "Zn1": {"Vzz_1e21_V_per_m2": 0.98, "asymmetry": 0.97, "isotope": "67Zn", "quadrupole_coupling_size_MHz": 2.88, "highest_NQR_line_MHz": 0.767}, "Zn2": {"Vzz_1e21_V_per_m2": 1.39, "asymmetry": 0.29, "isotope": "67Zn", "quadrupole_coupling_size_MHz": 4.09, "highest_NQR_line_MHz": 1.21}, "Ga1": {"Vzz_1e21_V_per_m2": -5.83, "asymmetry": 0.95, "Vzz_axis": "at 59° to its shortest bond (to Ga)", "isotope": "69Ga", "quadrupole_coupling_size_MHz": 24.1, "highest_NQR_line_MHz": 13.8}, "Ga2": {"Vzz_1e21_V_per_m2": -2.21, "asymmetry": 0.34, "Vzz_axis": "along a", "isotope": "69Ga", "quadrupole_coupling_size_MHz": 9.15, "highest_NQR_line_MHz": 4.66}}}, "ground_state": {"method": "r²SCAN", "program": "dft", "energy_above_hull_meV_per_atom": 81, "magnetic_order": "none"}, "notes_on_the_results": {"notes": ["By Löwdin's projections, Ga1's p orbital along the axis of Vzz holds 0.84 electrons, and the two across it 0.73 each on average; Ga2's p orbital along the axis of Vzz holds 0.76 electrons, and the two across it 0.76 each on average. These counts move charge from anions to cations, so they compare only between sites with like neighbours, and to about 0.03 electron. In our tests an imbalance of under 0.2 electron followed the gradient poorly.", "At Sr1, Sr2, Zn1 and Zn2, a coarser mesh of k-points may change the gradient by up to a quarter, or by 0.04 × 10²¹ V/m² where it is small.", "Where the asymmetry is near 1, Vzz's sign and axis say little."]}, "run_times": {"this_property": ["r²SCAN single point with electric field gradients, 2 runs (14 atoms): 11 s (324 k-points) and 19 s (675 k-points) on 16 vCPUs.", "r²SCAN single point (14 atoms, 324 k-points): 22 s on 16 vCPUs (AMD EPYC).", "Together these used 14 vCPU-minutes."]}}